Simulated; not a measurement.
{"formula": "Ho3GaS6", "space_group": "Cmc2_1", "property": "elastic stiffness", "method": {"name": "r²SCAN, from the stresses under strains of about 1% with the atoms relaxed, at 0 K", "program": "our DFT code", "known_error": "In our tests of r²SCAN on semiconductors and insulators without moments, the bulk modulus was typically 6% from the measured one (167 crystals), and the shear modulus 4%, mostly too high (57)."}, "notes": ["The constants are the independent ones, in Voigt's notation, with x along a and y in the plane of a and b.", "The first three moduli are a polycrystal's, as Hill's means of Reuss's and Voigt's bounds, and they give the sound speeds and the Debye temperature. The hydrostatic bulk modulus is a single crystal's, in the limit of zero pressure. The minimum conductivity is Cahill's estimate of what vibrations alone would carry in the same solid fully disordered, at high temperature, and isn't the crystal's.", "An elastically stable crystal can still have unstable vibrations.", "With 4f held in the core, any softening from those electrons' order or their response to a strain is left out. In our tests on 19 such crystals of trivalent lanthanides, eight of them elements, the bulk modulus was typically 4% from the measured one.", "The remaining notes are on the crystal's structure and ground state.", "Ho is calculated as trivalent, with its 4f electrons held in the core, so their moment and levels are left out. Its PAW file is pslibrary's, regenerated with an added f projector that was set by agreement with VASP.", "The gap in r²SCAN is usually too narrow, but the 4f levels that are left out, above all Pr's and Tb's, can really lie inside a wide gap, and make the real one narrower still."], "structure": {"cell": {"a": 10.622, "b": 13.193, "c": 6.415}, "sites": [["Ho", "4a", 0, 0.0978, 0], ["Ho", "8b", 0.1848, 0.4006, 0.0896], ["Ga", "4a", 0, 0.299, 0.626], ["S", "4a", 0, 0.2826, 0.275], ["S", "4a", 0, 0.4595, 0.7714], ["S", "8b", 0.1627, 0.0307, 0.2936], ["S", "8b", 0.1656, 0.2325, 0.8054]], "relaxed_in": "r²SCAN", "starting_structure": "a calculated one from the Materials Project"}, "values": {"bulk_modulus_GPa": 72.3, "shear_modulus_GPa": 34.4, "young_modulus_GPa": 89.1, "poisson_ratio": 0.29, "elastically_stable": true, "elastic_constants_GPa": {"C11": 147, "C12": 38.6, "C13": 44.9, "C22": 121, "C23": 36.1, "C33": 147, "C44": 26.4, "C55": 28.7, "C66": 26.1}, "density_g_per_cm3": 5.59, "hydrostatic_bulk_modulus_GPa": 71.9, "bulk_modulus_bounds_GPa": [71.9, 72.7], "shear_modulus_bounds_GPa": [32.9, 36.0], "universal_anisotropy_index": 0.48, "bulk_over_shear_modulus": 2.1, "young_moduli_along_x_y_z_GPa": [127, 106, 128], "linear_compressibilities_along_x_y_z_per_TPa": [4.01, 5.74, 4.17], "longitudinal_sound_speed_km_per_s": 4.6, "transverse_sound_speed_km_per_s": 2.48, "mean_sound_speed_km_per_s": 2.77, "debye_temperature_K": 292, "minimum_lattice_thermal_conductivity_W_per_m_K": 0.67}, "ground_state": {"method": "r²SCAN", "program": "our DFT code", "energy_above_hull_meV_per_atom": 0, "magnetic_order_without_4f_moments": "none"}, "run_times": {"this_property": ["Our DFT code, r²SCAN relaxation in a fixed cell for the elastic constants, 6 runs (20 atoms, 48 k-points, 5 steps): 70 s to 2.9 min each on 4 vCPUs, summing to 11 min.", "Our DFT code, r²SCAN relaxation in a fixed cell for the elastic constants (20 atoms, 48 k-points, 1 step): 16 s on 16 vCPUs (AMD EPYC).", "Together these used 50 vCPU-minutes."]}}